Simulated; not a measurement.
{"formula": "TaNb6Rh", "space_group": "Amm2", "property": "plasma frequency and Fermi velocity", "method": {"name": "r²SCAN", "program": "The DFT code and BoltzTraP2 26.3.1", "known_error": "In our tests on 28 metals, its plasma frequencies missed the measured ones by 13% in the median and were mostly too high, most of all in the magnets Fe and FeSn, at 1.7 and 2.6 times the measured."}, "notes": ["BoltzTraP2 interpolated the bands from 235 irreducible k-points. The sums over the Fermi surface are at 300 K, without spin–orbit coupling. The plasma frequency is Drude's, unscreened. All electrons are taken to have one mean free path λ, which isn't calculated. Correlations that make electrons heavier are left out."], "structure": {"cell": {"a": 3.294, "b": 9.209, "c": 9.168}, "sites": [["Ta", "2a", 0, 0, 0], ["Nb", "2a", 0, 0, 0.494], ["Nb", "2b", 0.5, 0, 0.7476], ["Nb", "4d", 0, 0.249, 0.2459], ["Nb", "4e", 0.5, 0.2483, 0.496], ["Rh", "2b", 0.5, 0, 0.2436]], "relaxed_in": "r²SCAN", "starting_structure": "a calculated one from the Alexandria database"}, "values": {"plasma_frequency_eV": 6.36, "rms_fermi_velocity_1e5_m_per_s": 6.35, "resistivity_times_mean_free_path_1e-16_ohm_m2": 8.22, "lowest_plasma_frequency_eV": 6.14, "highest_plasma_frequency_eV": 6.48, "resistivity_times_mean_free_path_along_best_axis_1e-16_ohm_m2": 7.94, "resistivity_times_mean_free_path_along_worst_axis_1e-16_ohm_m2": 8.68}, "ground_state": {"method": "r²SCAN", "program": "dft", "energy_above_hull_meV_per_atom": 0, "magnetic_order": "none"}, "notes_on_the_results": {"notes": ["The plasma frequency is 6.48 eV along b, 6.44 along c and 6.14 along a, with a root mean square of 6.36. On their own k-mesh, these sums have 0.67 states per eV and atom at the Fermi level.", "The resistivity times λ is 7.94 × 10⁻¹⁶ Ω m² along b, 8.06 along c and 8.68 along a, with a harmonic mean of 8.22."]}, "run_times": {"this_property": ["r²SCAN single point with band energies (8 atoms, 288 k-points, bands at 97 k-points): 24 s on 4 vCPUs (AMD EPYC).", "r²SCAN single point with band energies, 2 runs (8 atoms, 288 k-points): 11 s (bands at 235 k-points) and 20 s (bands at 320 k-points) on 16 vCPUs (AMD EPYC).", "BoltzTraP2, band interpolation and Boltzmann transport, 2 runs (8 atoms): 7 s (8 bands, 97 irreducible k-points) and 8 s (9 bands, 235 irreducible k-points) on 4 vCPUs (Intel Xeon).", "Together these used 11 vCPU-minutes."]}}